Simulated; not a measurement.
{"formula": "Mg5Pt6Ga", "space_group": "Immm", "property": "orbital make-up of the electronic states", "method": {"name": "r²SCAN, with Löwdin's projections of the states", "program": "our DFT code", "known_error": "In our tests on 61 crystals, our DFT code and VASP agreed within 0.05 eV on a centre and 1 point on a share nine times in ten, but another choice of orbitals often changes a share by 10 to 60% of itself, and typically moves a centre by 0.1 eV, or by 0.3 for an early metal's d and 0.7 for a metal's p."}, "notes": ["Our DFT code projects the states on free atoms' orbitals, made orthogonal by Löwdin's method, and our own script averages over energy, so counts and shares are approximate.", "A shell's centre is the mean energy of the middle 80% of its filled states, over all its element's atoms, and its marks are the means around their 10% and 90% points. Its count includes its share of the bonds, so a formally empty shell has one too.", "Energies are from the Fermi level, and states are counted down to −12 eV, or −17 for Ga 4s and Ga 4p. A shell may have gaps between its marks, so its centre is a mean and needn't be a level. Weight in a distant band can pull a mark far out, and the centre too.", "Densities of states are of both spins, and are converged to about 5%, except beside narrow peaks and in dips. Those at the Fermi level are averaged over about 0.1 eV, so beside a steep edge they take in its tail.", "These states are calculated without spin–orbit coupling, which would split Pt 5d."], "caution": "Some of these results are doubtful; see the notes after them.", "values": {"filled_shells": {"Pt 5d": {"electrons_per_atom": 9.3, "centre_eV": -3.52, "lower_mark_eV": -5.2, "upper_mark_eV": -2.0}, "Ga 4s": {"electrons_per_atom": 1.3, "centre_eV": -7.47, "lower_mark_eV": -9.7, "upper_mark_eV": -1.6}, "Ga 4p": {"electrons_per_atom": 2.6, "centre_eV": -4.45, "lower_mark_eV": -7.2, "upper_mark_eV": -0.8}}, "states_at_the_fermi_level_per_eV_per_atom": 0.19, "mean_states_per_eV_per_atom_in_ranges_from_the_fermi_level": {"−1.5 to 0 eV": 0.26, "−0.3 to 0 eV": 0.2, "0 to 0.3 eV": 0.2, "0 to 1.5 eV": 0.28}, "shares_at_the_fermi_level_percent": {"Pt 5d": 28, "Ga 4p": 13, "Ga 4s": 4, "the rest": 55}, "states_at_the_fermi_level_per_eV_per_atom_of_its_element": {"Pt 5d": 0.11, "Ga 4s": 0.083, "Ga 4p": 0.3}}, "structure": {"cell": {"a": 4.161, "b": 7.067, "c": 12.461}, "sites": [["Mg", "2a", 0, 0, 0], ["Mg", "4i", 0, 0, 0.3289], ["Mg", "4j", 0.5, 0, 0.1631], ["Pt", "4h", 0, 0.2363, 0.5], ["Pt", "8l", 0, 0.2565, 0.1649], ["Ga", "2d", 0.5, 0, 0.5]], "relaxed_in": "r²SCAN", "starting_structure": "a calculated one from the Alexandria database"}, "ground_state": {"method": "r²SCAN", "program": "our DFT code", "energy_above_hull_meV_per_atom": 0, "magnetic_order": "none"}, "notes_on_the_results": {"notes": ["Within 1.5 eV of the Fermi level the density of states, per eV and atom and averaged over about 0.1 eV, is highest (0.46) at the lower end of that range. Within 1.5 eV of the Fermi level it is lowest (0.19) at the Fermi level.", "The rest of the states lies in shells that aren't named, such as most elements' outer s, or in no orbital, as between the atoms. At the Fermi level it is so large that the named shells are a poor description. Most metals' empty p shells aren't projected on, so their neighbours' counts and shares take in part of that weight."]}, "run_times": {"this_property": ["Our DFT code, r²SCAN single point with density of states (12 atoms, 9×9×9 k-mesh, 17×17×17 k-mesh for the density of states): 70 s on 16 vCPUs (AMD EPYC)."]}}